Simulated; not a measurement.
{"formula": "Ca2Pt4Ge3Si", "space_group": "P-4m2", "property": "surface energy and work function", "of": {"face": "(0 0 1)", "terminations": ["Ca, with Pt at 1.25 Å beneath it as cut", "Ge, with 2 Pt at 1.35 Å beneath it as cut"]}, "method": {"name": "r²SCAN on a slab", "program": "dft", "known_error": "In our r²SCAN tests, work functions were 0.2 eV too low on average and up to 0.7 (37 faces of 16 crystals), and five elements' mean surface energies within 21% of measurement; compounds' are untested."}, "notes": ["The surface stress is rough: in our test on one face of a metal, it went from 0.8 to 1.9 N/m with the mesh and the thickness.", "The cut breaks 22.0 Ca–Ge (3.25 Å), 22.0 Ca–Pt (3.35 Å) and 5.5 Pt–Ge (2.48 Å) bonds per nm², for the two new faces together.", "The slab's two sides differ, so its energy and stress are their means, and any pair of numbers is in the order of the terminations.", "The slab is bare and stoichiometric. A learned potential (PET-OMat) chose its cut and starting positions, from which r²SCAN relaxed it, with its middle held. A reconstruction may have been missed, and no other thickness was tried.", "The values leave out spin–orbit coupling."], "values": {"mean_surface_energy_J_per_m2": 1.14, "work_function_eV": [2.22, 4.47], "mean_tensile_surface_stress_averaged_over_directions_N_per_m": -0.3, "outer_atoms_move_out_from_slab_middle_A": [{"Ca": -0.27}, {"Ge": -0.1}]}, "structure": {"cell": {"a": 4.262, "c": 10.146}, "sites": [["Ca", "2g", 0, 0.5, 0.2542], ["Pt", "1a", 0, 0, 0], ["Pt", "1b", 0.5, 0.5, 0], ["Pt", "2g", 0, 0.5, 0.6224], ["Ge", "1c", 0.5, 0.5, 0.5], ["Ge", "2g", 0, 0.5, 0.8666], ["Si", "1d", 0, 0, 0.5]], "relaxed_in": "r²SCAN", "starting_structure": "a calculated one from the Alexandria database", "slab": {"atoms": 20, "thickness_A": 20.3, "surface_cell": {"a": 4.26, "b": 4.26, "gamma": 90.0}}}, "ground_state": {"method": "r²SCAN", "program": "dft", "energy_above_hull_meV_per_atom": 21, "magnetic_order": "none"}, "run_times": {"this_property": ["The learned potential PET-OMat, first guess at the structure, which DFT may not use (10 atoms): 8 s on 4 vCPUs (AMD EPYC).", "The learned potential PET-OMat, screening and relaxations of candidate slabs, 3 runs (at most 112 atoms): from 28 s (1 face) to 3.2 min (13 faces) on 16 vCPUs (Intel Xeon), summing to 4.2 min.", "r²SCAN relaxation in a fixed cell, 3 runs (cell with vacuum): from 51 s (20 atoms, 81 k-points, 4 steps) to 2.8 min (50 atoms, 24 k-points, 6 steps) on 16 vCPUs (Intel Xeon), summing to 5.2 min.", "r²SCAN single point, 6 runs: from 15 s (10 atoms, 1,183 k-points) to 1.9 min (30 atoms, 78 k-points, cell with vacuum) on 16 vCPUs, summing to 7.0 min.", "Together these used 4.4 vCPU-hours.", "These runs were for 3 cuts of its faces together."]}}